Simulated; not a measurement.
{"formula": "MgTa2O6", "space_group": "Pmn2_1", "property": "relaxed structure and formation energy", "method": {"name": "r²SCAN", "program": "dft", "known_error": "On oxides and halides in our tests, it missed measured formation enthalpies by 0.07 eV per atom and volumes by 1% on average. Its competing phases and elements may have used any of our builds. Put on one zero, their energies agreed within 0.13 meV per atom in nine of ten, but about one magnetic run in fifty ended in another state."}, "notes": ["A learned potential took the relaxation's first steps, and DFT finished it. No distortion of lower symmetry was looked for, except any that an order of spins or orbitals brings, so the crystal may be unstable against one.", "The values with spin–orbit coupling rest on a further run, with no atom moved. All the others leave it out.", "The hull is built from a list of measured and predicted phases of these elements, in the same method. Most of those were relaxed by a learned potential and then loosely by DFT, which in a few left the potential's cell as it was.", "In our tests the cohesive energies of 22 transition metals missed by 0.4 eV per atom on average, and a compound carries its elements' errors in proportion.", "A label such as O1 counts that element's sites, in the structure's order.", "The formation energy is relative to hcp Mg, bcc Ta and O₂ molecules.", "The relaxed crystal is itself among the listed phases, one from the Materials Project.", "In a wide-gap oxide of Ti, V, Nb, Ta, Mo or W, the gap in r²SCAN is typically 0 to 15% below the measured edge of absorption, by our tests."], "values": {"formation_energy_eV_per_atom": -3.063, "energy_above_hull_meV_per_atom": 77, "cohesive_energy_eV_per_atom": 6.92, "band_gap_eV": 3.63, "gap_is_direct": false, "least_direct_gap_eV": 3.69, "density_g_per_cm3": 7.55, "volume_Å3_per_atom": 11.78, "magnetic_order": "none", "formation_energy_with_spin_orbit_eV_per_atom": -3.06, "band_gap_with_spin_orbit_eV": 3.57, "least_direct_gap_with_spin_orbit_eV": 3.64, "dimensions_of_bonding": 3, "is_polar": true, "nearest_neighbours_Å": {"Ta–O": 1.93, "Mg–O": 2.06}, "neighbours": {"Mg": "6 O at 2.06 to 2.24 Å [distorted MgO₆ trigonal prism; 2 more O at 2.80 Å]", "Ta": "6 O at 1.93 to 2.03 Å [TaO₆ octahedron, angles 78 to 102°]", "O1": "2 Ta at 2.02 Å and 1 Mg at 2.06 Å", "O2": "2 Ta at 1.95 Å (143° apart) and 1 Mg at 2.24 Å", "O3": "2 Ta at 1.94 and 2.02 Å and 1 Mg at 2.11 Å", "O4": "2 Ta at 1.93 and 2.03 Å and 1 Mg at 2.19 Å"}, "shortest_distances_of_other_pairs_Å": {"Mg–Ta": 3.04, "Ta–Ta": 3.67}, "lowest_mixture_of_other_formulas": [{"formula": "Ta2O5", "space_group": "C2/c", "share_of_atoms": 0.583, "formation_energy_eV_per_atom": -3.09, "structure_is_by_analogy": true}, {"formula": "Mg4Ta2O9", "space_group": "P-3c1", "share_of_atoms": 0.417, "formation_energy_eV_per_atom": -3.098, "structure_is_from": "the Materials Project"}], "energy_above_that_mixture_meV_per_atom": 30}, "measured": ["Measured on MgTa2O6 (P42/mnm): band gap 4.28 eV (absorption edge in optical transmission).", "Measured on MgTa2O6 (P42/mnm): optical gap 4.28 eV (at an unstated temperature, from the absorption edge in transmission, on a single crystal).", "Measured on MgTa2O6 (P42/mnm): volume 11.38 Å³/atom (diffraction)."], "structure": {"cell": {"a": 7.501, "b": 5.493, "c": 5.149}, "sites": [["Mg", "2a", 0, 0.1768, 0], ["Ta", "4b", 0.2475, 0.7387, 0.0233], ["O", "2a", 0, 0.2713, 0.3865], ["O", "2a", 0, 0.7882, 0.1299], ["O", "4b", 0.1827, 0.4356, 0.8545], ["O", "4b", 0.1919, 0.9777, 0.7609]], "relaxed_in": "r²SCAN", "before_relaxation": {"source": "a calculated one from the Alexandria database", "space_group": "Pmn2_1", "cell": {"a": 7.568, "b": 5.556, "c": 5.218}, "sites": [["Mg", "2a", 0, 0.1811, 0], ["Ta", "4b", 0.2476, 0.7395, 0.0248], ["O", "2a", 0, 0.2685, 0.3865], ["O", "2a", 0, 0.7845, 0.1286], ["O", "4b", 0.1831, 0.4396, 0.8508], ["O", "4b", 0.1922, 0.9824, 0.7671]]}}, "notes_on_the_results": {"notes": ["Through its 6 O, Mg shares edges with 4 Ta, and corners with 4 Ta. Through its 6 O, Ta shares edges with 2 Mg, and corners with 2 Mg and 6 Ta (Ta–O–Ta 136 to 153°).", "The crystal lies 77 meV per atom above another structure of this formula, one built by analogy with a form of CdTa₂O₆, in space group Pbcn. That structure has a formation energy of −3.141 eV per atom and 11.3 Å³ per atom, and is listed with 36 atoms in its primitive cell. On its own mesh of k-points, that structure's gap is 4.7 eV in r²SCAN.", "Another structure of this formula, a measured one (COD 2002433) in space group P4_2/mnm, lies 71 meV per atom below the crystal.", "No moments survive from a start with parallel spins.", "The band gap is indirect, from a point near k = (0.32, 0, 0) to Γ. At their nearest, the two edges' k-points lie 0.27 Å⁻¹ apart. The least direct gap lies at Γ. Here k is in the reciprocal axes of the conventional cell."]}, "run_times": {"relaxation_and_ground_state": ["The learned potential PET-MAD, first guess at the structure, which DFT may not use (18 atoms): 15 s on 4 vCPUs (AMD EPYC).", "r²SCAN single point, 3 runs (18 atoms): from 11 s (36 k-points) to 32 s (200 k-points) on 4 vCPUs (AMD EPYC), summing to 72 s.", "r²SCAN relaxation (18 atoms, 54 k-points, 6 steps): 20 s on 4 vCPUs (AMD EPYC).", "r²SCAN single point with band energies (18 atoms, 54 k-points, bands at 72 k-points): 11 s on 16 vCPUs (AMD EPYC).", "r²SCAN single point with band energies (18 atoms, 54 k-points, bands at 32 k-points): 22 s on 4 vCPUs (AMD EPYC).", "r²SCAN+SOC single point with band energies (18 atoms, 36 k-points, bands at 14 k-points): 15 s on 16 vCPUs (AMD EPYC).", "Together these used 16 vCPU-minutes."]}}